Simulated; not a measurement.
{"formula": "SrSiO3", "space_group": "Pm-3m", "property": "surface energy and band edges", "of": {"face": "(2 1 1)", "termination": "half a plane of O, with SrSiO at 0.75 Å beneath it as cut"}, "method": {"name": "r²SCAN on a slab, with HSE06 for the band edges that are marked so", "program": "dft", "known_error": "In our tests on ten faces, ionisation energies were on average 0.4 eV off in HSE06 and 0.8 in r²SCAN, and up to 1.1 and 1.7 too low (MgO), and seven faces' affinities 0.3 and 0.4 eV off on average, and up to 0.9 and 1.2; the surface energy is untested."}, "notes": ["The band edges are the crystal's own, and leave out the face's states in the gap.", "The cut leaves half of one plane on each side, and a face that ends in a whole plane can have very different values.", "The cut breaks 30.5 Sr–O (2.59 Å) and 12.2 Si–O (1.83 Å) bonds per nm², for the two new faces together.", "The slab is bare and stoichiometric. A learned potential (PET-OMat) chose its cut and starting positions, from which r²SCAN relaxed it, with its middle held. A reconstruction may have been missed.", "The remaining notes are on the crystal's structure and ground state.", "The gap in r²SCAN is typically 20 to 30% too narrow, by our tests."], "caution": "Some of these results are doubtful; see the notes after them.", "values": {"surface_energy_J_per_m2": 0.52, "ionisation_energy_eV": 6.29, "electron_affinity_eV": 2.52, "ionisation_energy_hse06_eV": 7.09, "electron_affinity_hse06_eV": 2.36, "gap_at_face_eV": 3.61, "filled_surface_states_above_valence_top_eV": 0.16, "tensile_surface_stress_averaged_over_directions_N_per_m": 0.3, "outer_atoms_move_out_from_slab_middle_A": {"O": 0.28}}, "structure": {"cell": {"a": 3.658}, "sites": [["Sr", "1a", 0, 0, 0], ["Si", "1b", 0.5, 0.5, 0.5], ["O", "3c", 0, 0.5, 0.5]], "relaxed_in": "r²SCAN", "starting_structure": "a calculated one from the Materials Project", "slab": {"atoms": 55, "thickness_A": 16.4, "surface_cell": {"a": 5.17, "b": 6.34, "gamma": 90.0}}}, "ground_state": {"method": "r²SCAN", "program": "dft", "energy_above_hull_meV_per_atom": 278, "magnetic_order": "none"}, "notes_on_the_results": {"notes": ["Relaxing moves O atoms by up to 1.4 Å, so the values are of a face that has rearranged, and may no longer end as it was cut.", "The remaining notes are on the crystal's structure and ground state.", "The crystal lies 278 meV per atom above another structure of this formula, a measured one (COD 2006166) in space group C2/c."]}, "run_times": {"this_property": ["The learned potential PET-OMat, first guess at the structure, which DFT may not use (5 atoms): 9 s on 4 vCPUs (AMD EPYC).", "The learned potential PET-OMat, screening and relaxations of candidate slabs, 2 runs (at most 128 atoms): 3.0 min (1 face) and 4.6 min (7 faces) on 16 vCPUs (AMD EPYC).", "r²SCAN relaxation in a fixed cell (35 atoms, 12 k-points, cell with vacuum, 7 steps): 51 s on 4 vCPUs (Intel Xeon).", "r²SCAN relaxation in a fixed cell, 3 runs (cell with vacuum): from 27 s (55 atoms, 12 k-points, 6 steps) to 54 s (110 atoms, 6 k-points, 8 steps) on 16 vCPUs (AMD EPYC), summing to 2.0 min.", "r²SCAN single point, 5 runs: from 6 s (5 atoms, 272 k-points) to 65 s (70 atoms, 9 k-points, cell with vacuum) on 4 vCPUs, summing to 2.7 min.", "r²SCAN single point, 3 runs (cell with vacuum): from 13 s (70 atoms, 4 k-points) to 46 s (110 atoms, 9 k-points) on 16 vCPUs (AMD EPYC), summing to 81 s.", "r²SCAN single point with band energies, 2 runs (cell with vacuum): 42 s (55 atoms, 16 k-points, bands at 22 k-points) and 1.9 min (110 atoms, 9 k-points, bands at 16 k-points) on 16 vCPUs (AMD EPYC).", "r²SCAN single point with band energies, 2 runs (5 atoms, bands at 1 k-point): 5 s (5×5×5 k-mesh) and 5 s (128 k-points) on 4 vCPUs (AMD EPYC).", "HSE06 single point with band energies (5 atoms, 5×5×5 k-mesh, bands at 1 k-point): 5 s on 16 vCPUs (Intel Xeon).", "HSE06 single point, 2 runs (cell with vacuum): 35 s (35 atoms, 6 k-points) and 80 s (70 atoms, 4 k-points) on 16 vCPUs (AMD EPYC).", "Together these used 4.4 vCPU-hours.", "These runs were for 2 cuts of its faces together."]}}